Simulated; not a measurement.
{"material": "amorphous SiO₂/largely crystalline HfO₂ with an oxide layer of 50% Sr and 50% Ti", "family": "dipole layers between amorphous silica and largely crystalline hafnia", "design": {"dopant": "Sr", "codopant": "Ti", "share": 50}, "added_cations_1e14_per_cm2": {"Sr": 3.63, "Ti": 3.63}, "method": "Learned potentials made this structure. NEP89 quenched the two films, and PET-MAD relaxed them, and then, with every mass set to 25 u, melted the middle of the stack at 5000 K, held it at 3200 K for 4.5 ps, cooled it to 1400 K in 9 ps and then to 100 K, and relaxed it. r²SCAN at 500 eV (PAW, Γ point, dipole correction) then relaxed it for up to 12 steps, towards 0.12 eV/Å. Atoms tagged 0 stayed where the potentials put them, and those tagged 2 moved as one body. The undoped stacks' and crystalline oxides' values were calculated beforehand in the DFT code, with the same PAW files. A threshold shift is the vacuum step of a blank, which is the same stack with a layer of HfO₂, less this stack's.", "check_against_measurements": "This method missed its check: for six elements, differences between mean shifts were 0.32 V off, where 0.25 was allowed and predicting no change gives 0.44. That supports a large change's direction, and not its size. The other quantities are unchecked. Measured with Sr alone, in other stacks: the most negative of five caps of unknown dose (Kirsch et al., Applied Physics Letters, 2008), whose shifts were 0.25 to 0.6 V in size (Sivasubramani et al., VLSI Symposium 2007). Measured with Ti alone, in other stacks: about +0.25 V for 1 nm of its oxide (Maeng et al., Applied Physics Letters 96, 082905, 2010).", "limits": "There is no silicon channel, gate metal or fixed charge, and the layer was put at the interface by hand. The potentials have no explicit long-range electrostatics. PET-MAD's energies favour large dipoles more than r²SCAN's do, so it probably exaggerates differences between layers. The slab's free faces can set its gap. The melt's height is fixed by an assumed volume for each oxide, which the added thickness mostly repeats.", "note": "This is one small glass. Its step scatters from glass to glass by 0.6 to 1.2 V, depending on the layer, so only the mean of many is a prediction. A state's shares are as the DFT code divides it among the atoms, and another division would give other shares.", "zero_of_the_shifts": "The blank only adds HfO₂ to HfO₂, which should shift nothing, yet its vacuum step lies 0.26 ± 0.05 V from that of the stack with no layer, for an unknown cause. So the zero of these shifts is unsure by about that much, and those from the blank were mostly more negative than the measured ones.", "threshold_shift_of_all_cells_V": {"mean": -0.597, "standard_error": 0.075, "cells": 128, "mean_from_the_stack_with_no_layer": -0.332}, "r2SCAN": {"vacuum_step_hafnia_less_silica_eV": -0.685, "slab_gap_eV": 3.149, "highest_filled_state_shares": {"O": 0.96, "Si": 0.0, "Hf": 0.04, "Sr": 0.0, "Ti": 0.0}, "lowest_empty_state_shares": {"O": 0.22, "Si": 0.02, "Hf": 0.04, "Sr": 0.0, "Ti": 0.71}, "threshold_shift_V": -1.259, "largest_force_left_eV_per_angstrom": 0.057, "dopants": {"Sr": {"effective_coordination_number": 5.76, "oxygen_bond_angstrom": 2.577, "share_of_its_oxygens_on_Si": 0.55, "share_of_its_oxygens_on_Hf": 0.4}, "Ti": {"effective_coordination_number": 4.11, "oxygen_bond_angstrom": 1.834, "share_of_its_oxygens_on_Si": 0.59, "share_of_its_oxygens_on_Hf": 0.24}}, "Si_O_Si_bridges": 39, "oxygens_on_one_Si": 18, "O_O_bonds": 0}, "structure_from_the_learned_potentials": {"cell_angstrom": [10.5, 10.5, 29.0], "elements": "O O O O O Si Si O Si Si Si Si O O O O O O Si O O O Si O Si Si O Si Si O O O O O O Si O O O O Si O O O O Si Si Si O O O Si Si Si O O O O O O O Si O O O Si O O Si Si O O Hf Hf O Hf Hf O Hf O O O O O Hf O O O O Hf O O Hf Hf Hf Hf Hf O Hf O O Hf Hf O O O O O O O O Hf O O Hf O Hf O O O O O Hf O O Hf O O O O O Hf O O O O Hf O Hf O O O Hf O Sr O O O O O O O Ti O Ti O Sr Ti O O Sr Sr Ti O", "tags": "11100010101011010011110001001100010111001110101101010011110111000111000021212112221112111112212111112221211122222222222121111112212221112112122211111111111111111111", "positions_angstrom": [[7.198, 0.596, 9.587], [0.888, 8.118, 8.969], [8.231, 6.938, 12.12], [3.056, 2.138, 5.238], [9.836, 2.84, 7.53], [6.588, 8.017, 8.487], [7.899, 6.506, 10.609], [6.633, 6.939, 7.283], [2.505, 8.234, 9.117], [5.746, 5.693, 6.795], [8.998, 3.396, 14.415], [9.728, 3.36, 5.976], [7.639, 2.37, 11.416], [0.009, 7.356, 15.591], [7.892, 8.933, 8.332], [2.483, 6.66, 12.906], [4.562, 0.267, 6.405], [6.863, 2.815, 7.47], [3.923, 0.5, 12.083], [7.565, 2.726, 14.535], [5.501, 0.88, 11.699], [6.579, 7.238, 9.937], [1.737, 2.535, 6.071], [1.404, 1.349, 7.147], [3.181, 6.99, 6.65], [7.718, 3.916, 11.938], [0.522, 5.616, 8.479], [4.098, 9.515, 7.271], [0.168, 6.76, 9.518], [2.528, 6.751, 15.996], [2.936, 9.624, 8.423], [5.341, 8.984, 8.161], [10.031, 4.957, 6.101], [9.356, 9.842, 10.461], [1.696, 6.51, 6.249], [10.091, 9.918, 11.928], [0.826, 6.388, 10.947], [10.112, 1.1, 17.622], [3.284, 7.019, 8.285], [5.412, 4.876, 8.156], [1.722, 7.497, 11.783], [0.563, 1.845, 9.601], [0.348, 0.814, 12.192], [1.871, 3.975, 6.84], [10.388, 4.619, 17.829], [6.883, 3.196, 5.876], [8.987, 4.891, 17.07], [9.153, 7.758, 16.419], [3.531, 8.483, 6.149], [8.894, 9.754, 13.033], [0.426, 2.668, 5.115], [1.467, 8.003, 15.9], [5.512, 3.273, 8.27], [0.095, 1.511, 8.103], [7.791, 4.884, 10.627], [3.777, 9.54, 12.77], [9.046, 4.038, 12.896], [9.087, 6.915, 9.609], [6.562, 4.777, 5.746], [0.667, 8.699, 12.095], [6.296, 4.272, 12.63], [8.501, 10.198, 9.128], [9.449, 0.382, 8.005], [4.343, 6.039, 6.07], [8.344, 2.953, 5.268], [6.47, 1.609, 10.6], [5.556, 2.752, 9.812], [2.856, 8.003, 10.675], [0.892, 5.282, 6.941], [4.426, 1.811, 6.028], [4.299, 2.592, 7.452], [5.72, 2.302, 5.18], [7.385, 1.818, 23.455], [0.471, 8.626, 19.348], [2.132, 0.675, 23.874], [0.337, 5.291, 19.666], [3.885, 1.825, 23.454], [9.211, 9.552, 20.036], [5.861, 5.41, 17.624], [2.13, 5.928, 23.882], [0.382, 3.078, 21.876], [9.132, 8.368, 23.823], [5.696, 4.041, 20.299], [1.596, 6.882, 19.259], [3.893, 10.468, 19.618], [5.637, 0.674, 23.877], [3.263, 1.904, 19.092], [5.132, 7.211, 16.866], [2.035, 4.391, 20.23], [7.768, 7.688, 19.917], [5.066, 3.473, 17.866], [0.38, 5.604, 22.067], [3.88, 7.078, 23.452], [3.174, 7.172, 17.944], [9.133, 9.736, 22.345], [3.963, 2.103, 16.902], [7.486, 3.339, 19.725], [4.757, 0.46, 17.758], [8.449, 0.074, 18.193], [7.222, 0.022, 16.61], [9.13, 5.926, 23.885], [0.382, 1.821, 23.455], [5.634, 9.739, 22.349], [4.137, 8.738, 18.575], [5.632, 5.93, 23.881], [2.008, 9.722, 20.13], [8.555, 6.453, 17.176], [2.226, 3.26, 16.663], [7.385, 0.353, 22.057], [5.632, 3.117, 23.829], [9.133, 3.113, 23.837], [2.132, 9.742, 22.346], [2.129, 8.369, 23.818], [0.382, 8.33, 21.865], [7.383, 7.075, 23.454], [0.382, 0.356, 22.059], [9.132, 4.485, 22.362], [7.392, 3.076, 21.876], [5.629, 8.371, 23.824], [7.651, 1.518, 19.255], [3.883, 8.33, 21.866], [1.621, 8.626, 17.408], [0.838, 1.904, 16.359], [9.64, 6.983, 19.764], [6.709, 6.233, 19.233], [5.659, 9.258, 17.171], [7.727, 4.135, 17.771], [7.387, 8.325, 21.867], [3.881, 5.603, 22.069], [3.398, 1.33, 13.401], [3.886, 0.356, 22.061], [5.632, 4.491, 22.359], [2.134, 3.116, 23.829], [5.593, 10.033, 20.352], [9.134, 4.328, 20.261], [4.684, 9.631, 15.343], [0.381, 7.077, 23.451], [9.207, 4.617, 15.487], [3.834, 3.697, 19.662], [9.131, 0.67, 23.875], [6.157, 5.122, 15.605], [7.384, 5.602, 22.068], [2.13, 4.489, 22.358], [3.884, 3.078, 21.872], [1.736, 4.641, 14.273], [5.064, 2.304, 15.274], [10.368, 2.541, 14.729], [7.151, 8.843, 18.471], [6.349, 8.583, 13.309], [4.105, 4.621, 13.91], [8.047, 8.138, 15.324], [1.934, 3.463, 11.827], [7.972, 8.187, 13.445], [9.611, 8.828, 17.543], [1.464, 1.892, 11.185], [3.002, 0.914, 10.832], [4.528, 7.183, 14.354], [3.203, 10.268, 14.504], [3.983, 5.498, 18.589], [2.432, 0.787, 15.97], [6.693, 0.514, 14.302], [3.929, 4.786, 11.51], [5.668, 3.863, 14.453], [1.885, 8.996, 14.717]]}, "structure_after_r2SCAN": {"cell_angstrom": [10.5, 10.5, 29.0], "elements": "O O O O O Si Si O Si Si Si Si O O O O O O Si O O O Si O Si Si O Si Si O O O O O O Si O O O O Si O O O O Si Si Si O O O Si Si Si O O O O O O O Si O O O Si O O Si Si O O Hf Hf O Hf Hf O Hf O O O O O Hf O O O O Hf O O Hf Hf Hf Hf Hf O Hf O O Hf Hf O O O O O O O O Hf O O Hf O Hf O O O O O Hf O O Hf O O O O O Hf O O O O Hf O Hf O O O Hf O Sr O O O O O O O Ti O Ti O Sr Ti O O Sr Sr Ti O", "tags": "11100010101011010011110001001100010111001110101101010011110111000111000021212112221112111112212111112221211122222222222121111112212221112112122211111111111111111111", "positions_angstrom": [[7.313, 0.69, 9.602], [0.864, 8.096, 8.97], [8.079, 7.084, 12.193], [3.056, 2.138, 5.238], [9.836, 2.84, 7.53], [6.588, 8.017, 8.487], [7.818, 6.559, 10.698], [6.633, 6.939, 7.283], [2.484, 8.235, 9.118], [5.746, 5.693, 6.795], [8.784, 3.722, 14.564], [9.728, 3.36, 5.976], [7.42, 2.441, 11.611], [-0.155, 7.774, 15.736], [7.892, 8.933, 8.332], [2.377, 6.796, 13.002], [4.562, 0.267, 6.405], [6.863, 2.815, 7.47], [3.958, 0.508, 12.07], [7.375, 3.039, 14.794], [5.505, 0.657, 11.521], [6.556, 7.305, 9.951], [1.737, 2.535, 6.071], [1.404, 1.349, 7.147], [3.181, 6.99, 6.65], [7.43, 4.015, 12.078], [0.522, 5.616, 8.479], [4.098, 9.515, 7.271], [0.157, 6.737, 9.548], [2.324, 7.143, 16.19], [2.936, 9.624, 8.423], [5.341, 8.984, 8.161], [10.031, 4.957, 6.101], [9.397, 9.824, 10.43], [1.696, 6.51, 6.249], [10.023, 9.948, 11.933], [0.872, 6.397, 10.96], [9.92, 1.436, 17.668], [3.284, 7.019, 8.285], [5.412, 4.876, 8.156], [1.666, 7.58, 11.812], [0.526, 1.854, 9.598], [0.329, 0.805, 12.247], [1.871, 3.975, 6.84], [10.192, 5.242, 17.938], [6.883, 3.196, 5.876], [8.782, 5.361, 17.16], [8.956, 8.223, 16.497], [3.531, 8.483, 6.149], [8.749, 9.894, 12.948], [0.426, 2.668, 5.115], [1.305, 8.433, 16.038], [5.512, 3.273, 8.27], [0.095, 1.511, 8.103], [7.539, 4.959, 10.759], [3.53, 9.646, 12.838], [8.744, 4.271, 13.019], [9.075, 6.834, 9.725], [6.562, 4.777, 5.746], [0.537, 8.691, 12.148], [6.001, 4.345, 12.779], [8.519, 10.198, 9.124], [9.449, 0.382, 8.005], [4.343, 6.039, 6.07], [8.344, 2.953, 5.268], [6.456, 1.598, 10.606], [5.554, 2.718, 9.794], [2.798, 8.082, 10.697], [0.892, 5.282, 6.941], [4.426, 1.811, 6.028], [4.299, 2.592, 7.452], [5.72, 2.302, 5.18], [7.175, 2.34, 23.584], [0.25, 9.123, 19.488], [1.922, 1.196, 24.004], [0.125, 5.796, 19.806], [3.674, 2.346, 23.584], [8.994, 10.044, 20.159], [5.667, 5.858, 17.743], [1.919, 6.45, 24.012], [0.172, 3.6, 22.005], [8.922, 8.89, 23.953], [5.495, 4.534, 20.414], [1.391, 7.394, 19.432], [3.676, 10.919, 19.769], [5.427, 1.196, 24.007], [3.094, 2.364, 19.249], [4.931, 7.643, 16.998], [1.835, 4.899, 20.354], [7.555, 8.155, 20.072], [4.793, 3.948, 17.964], [0.17, 6.125, 22.197], [3.67, 7.6, 23.582], [2.971, 7.625, 18.147], [8.923, 10.257, 22.475], [3.716, 2.517, 17.078], [7.296, 3.842, 19.866], [4.431, 0.826, 17.844], [8.219, 0.53, 18.325], [6.971, 0.444, 16.76], [8.92, 6.448, 24.015], [0.172, 2.343, 23.585], [5.424, 10.261, 22.479], [3.972, 9.138, 18.796], [5.422, 6.452, 24.011], [1.777, 10.219, 20.261], [8.271, 6.902, 17.154], [1.891, 3.56, 16.806], [7.175, 0.875, 22.187], [5.422, 3.638, 23.959], [8.923, 3.634, 23.967], [1.921, 10.264, 22.475], [1.919, 8.891, 23.948], [0.171, 8.851, 21.995], [7.173, 7.597, 23.584], [0.171, 0.878, 22.189], [8.922, 5.007, 22.492], [7.182, 3.598, 22.006], [5.418, 8.892, 23.954], [7.507, 2.033, 19.358], [3.673, 8.852, 21.996], [1.441, 9.111, 17.518], [0.641, 2.131, 16.353], [9.423, 7.481, 19.89], [6.563, 6.676, 19.333], [5.444, 9.666, 17.332], [7.548, 4.589, 17.887], [7.177, 8.847, 21.997], [3.671, 6.124, 22.199], [3.847, 1.471, 13.399], [3.676, 0.878, 22.191], [5.422, 5.012, 22.489], [1.924, 3.637, 23.959], [5.401, 10.578, 20.474], [8.93, 4.839, 20.39], [4.571, 9.929, 15.427], [0.17, 7.599, 23.581], [9.065, 4.975, 15.594], [3.627, 4.175, 19.816], [8.921, 1.191, 24.005], [5.972, 5.52, 15.718], [7.174, 6.124, 22.198], [1.919, 5.01, 22.488], [3.674, 3.6, 22.002], [1.474, 5.199, 14.8], [4.903, 2.632, 15.522], [10.161, 2.862, 14.797], [6.93, 9.31, 18.641], [6.174, 8.818, 13.341], [3.839, 4.864, 14.218], [7.923, 8.668, 15.353], [1.738, 3.441, 11.917], [7.791, 8.402, 13.474], [9.38, 9.257, 17.658], [1.381, 1.906, 11.205], [2.968, 1.004, 10.909], [4.339, 7.498, 14.461], [3.158, 10.589, 14.554], [3.807, 5.979, 18.765], [2.326, 1.183, 15.89], [6.534, 0.826, 14.41], [3.624, 4.803, 11.819], [5.452, 4.16, 14.673], [1.783, 9.326, 14.807]]}, "run_times": ["melt and quench of 2 cells with the learned potential PET-MAD, 64 runs (164 atoms): 2,207 to 5,026 s each on 4 vCPUs (AMD EPYC, Intel Xeon).", "r²SCAN relaxation, 128 runs (164 atoms): 118 to 1,129 s each on 16 vCPUs (AMD EPYC, Intel Xeon).", "HSE06 single point, 4 runs (164 atoms): 443 to 894 s each on 16 vCPUs (AMD EPYC, Intel Xeon)."]}